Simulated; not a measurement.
{"property": "adsorption energy", "adsorbate": "HBr", "adsorbate_name": "hydrogen bromide", "adsorbate_formula": "HBr", "surface": "bare Cu(110)", "series": ["Adsorption of the hydrogen halides on bare Cu(110), changing the halogen", "Adsorption of HBr on bare Cu, changing the face"], "definition": "The energy of the slab with one adsorbate, less those of the relaxed clean slab and the free adsorbate, so that a negative one means binding. It has no zero-point, thermal or spin–orbit term.", "method": "Plane-wave PAW DFT, with a dipole correction and Gaussian smearing of 0.2 eV, extrapolated to none. r²SCAN+rVV10 relaxed the slabs at a cutoff of 570 eV with a shifted 2×2 mesh, and their energies are single points with a shifted 4×4 mesh. rev-vdW-DF2, vdW-DF2 and RPBE each relaxed the lowest structure and its references again, with no search of its own (so a looser form may be lower in it) and with the slab scaled to its own lattice, at 510 eV (570 for vdW-DF2). The free adsorbate is in a box, at Γ with 0.01 eV of smearing. The DFT code's cutoffs are the middle of a smooth edge, and its single points have its search for lower electronic states. The slab's runs have no spin.", "slab": "The slab was cut from the bulk crystal, with 6 atomic layers. The lowest 2 are held at the bulk's places. Its cell has 72 Cu, and one adsorbate on one side, which is 0.93 per nm².", "search": "The learned potential PET-MAD with D3 and another learned potential proposed poses from 208 starts and 24 further moves. DFT took a few steps in 20 trials, and went on to relax 12. The search was for the whole molecule, and didn't look for its reactions, whose products may lie much lower. Starts were put in contact, so a barrier may lie between the gas and a structure here.", "known_errors": "Against 21 measured energies of atoms, CH₃, CO and NO on late transition metals, most at a higher coverage than ours, r²SCAN+rVV10 failed our check. It missed them by 0.55 eV on average (23% of their mean), always binding too strongly, and changes between like cases by 0.14 eV (38%). The other methods' errors in the energies were 20% in rev-vdW-DF2, 8% in vdW-DF2 and 8% in RPBE. For CO and NO alone r²SCAN+rVV10's error was 51%, and it put CO on another site on 4 of 5 metals where it is measured on top. None of those adsorbates had Br. Against the RPA on its own structures, on Cu, Ru, Mo and TiN, r²SCAN+rVV10 bound molecules more strongly by 0.42 eV on average (44%, in 38 cases), and atoms and radicals by 0.45 eV (12%, in 17). rev-vdW-DF2 did so by 21% and 13%. In 70 random cases, two searches that were at least as thorough as this one differed by over 0.05 eV in five (by up to 1.2 eV, or about 50%), and in a sixth only one of them found a minimum with the molecule whole. So a lower structure is missed in a few per cent or more. In 25 cases, 1.3 to 2 times the area moved the energy by 0.02 eV on average (1%), and 0.19 at most. On ten metallic faces two more held layers moved CO's and O's energies by 0.06 eV on average (2%), and by 0.13 at most.", "outcome": "No start stayed whole when DFT relaxed it, even one that began with no bond to the surface, so there is no value for the whole adsorbate. The rest is for the lowest product of those starts or of the same at other sites, which needn't be the lowest that there is.", "energy_of_that_product_eV": {"r²SCAN+rVV10": -2.19, "rev-vdW-DF2": -1.78, "vdW-DF2": -1.48, "RPBE": -1.34}, "agreement": "The 4 functionals agree on the sign. They span 0.85 eV, or 39% of r²SCAN+rVV10's value.", "in_r²SCAN+rVV10": {"geometry": {"about": "A bond here is a distance within 0.4 Å of the sum of two covalent radii, or 0.3 Å with H.", "binding": "It is split into Br (bonded to the surface's Cu) and H (bonded to the surface's Cu). Within the adsorbate 1 Br–H bond opened.", "bonds_to_the_surface": {"adsorbate Br to surface Cu": {"ang": [2.37, 2.38], "bond_index_ICOBI": [0.26, 0.25]}, "adsorbate H to surface Cu": {"ang": [1.69, 1.69, 1.84], "bond_index_ICOBI": [0.19, 0.19, 0.12]}}, "height_of_its_lowest_Br_over_the_outermost_Cu_ang": 2.08, "largest_move_in_the_slab_but_for_H_ang": {"Cu": 0.11}, "shortest_distance_to_its_periodic_images_ang": 8.14}, "rVV10's_term_within_the_whole_eV": -0.2, "bader_charges_e": {"net_on_the_adsorbate's_atoms": -0.79, "at_its_closest_bonds_before_and_after": {"adsorbate Br": [-0.13, -0.49], "adsorbate H": [0.13, -0.3], "surface Cu": [0.0, 0.17]}}, "dipole_of_the_free_adsorbate_debye": 0.83, "work_function_clean_and_covered_eV": [4.53, 4.82], "d_band_centre_of_the_clean_site_from_the_fermi_level_eV": {"Cu": -2.43}, "structure": {"about": "In Å, from the slab's nearest atom, with z along the outward normal.", "cell_ang": [[10.07, 0.0, 0.0], [0.0, 10.681, 0.0], [0.0, 0.0, 23.0]], "adsorbate": ["Br -3.81 3.67 2.06", "H -1.26 0.97 0.56"], "nearest_atoms_of_the_slab": ["Cu 0.00 0.00 0.00", "Cu -2.52 -0.01 0.00", "Cu -1.26 1.82 -1.08", "Cu -5.06 3.59 0.05", "Cu -2.51 3.64 0.07", "Cu 0.02 3.62 -0.03", "Cu 1.26 1.80 -1.18", "Cu -3.79 1.80 -1.19", "Cu -1.26 -1.78 -1.20", "Cu -2.52 0.02 -2.47", "Cu 0.00 0.02 -2.47", "Cu -3.78 5.37 -1.20"]}}, "as_the_other_functionals_relaxed_it": {"rev-vdW-DF2": {"lattice_longer_by_percent": 1.3, "bond_from_its_Br_to_Cu_ang": 2.39}, "vdW-DF2": {"lattice_longer_by_percent": 5.4, "bond_from_its_Br_to_Cu_ang": 2.48}, "RPBE": {"lattice_longer_by_percent": 3.2, "bond_from_its_Br_to_Cu_ang": 2.43}}, "orbital_levels_from_the_vacuum_eV": {"about": "An empty level within 1.2 eV of the vacuum is left out.", "r²SCAN+rVV10": {"free_adsorbate": {"highest_filled": -7.74}}}, "runs_below": "They are those on the slab with its adsorbate, and any that ran out of memory. The references' had like inputs, and are left out with their warnings. The first steps were stopped after six on purpose, which the DFT code can call a failure.", "run_times": ["relaxations with a learned potential, and not DFT (74 atoms): 15 s on one shared H100.", "search for poses with the learned potential PET-MAD-S 1.6.0 and D3 (74 atoms): 822 s on 16 vCPUs (AMD EPYC).", "r²SCAN+rVV10 first steps from several poses in the DFT code, 6 runs (74 atoms): 347 to 728 s each on 8 vCPUs (AMD EPYC, Intel Xeon).", "r²SCAN+rVV10 relaxation, 11 runs (74 atoms): 138 to 1,622 s each on 8 vCPUs (AMD EPYC, Intel Xeon).", "r²SCAN+rVV10 single point, 2 runs (74 atoms): 378 to 546 s each on 16 vCPUs (AMD EPYC, Intel Xeon).", "rev-vdW-DF2 relaxation (74 atoms): 177 s on 8 vCPUs (Intel Xeon).", "rev-vdW-DF2 single point (74 atoms): 75 s on 16 vCPUs (Intel Xeon).", "vdW-DF2 relaxation (74 atoms): 247 s on 8 vCPUs (Intel Xeon).", "vdW-DF2 single point (74 atoms): 104 s on 16 vCPUs (Intel Xeon).", "RPBE relaxation (74 atoms): 152 s on 8 vCPUs (Intel Xeon).", "RPBE single point (74 atoms): 62 s on 16 vCPUs (AMD EPYC)."]}